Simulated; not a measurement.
{"formula": "Ag2SnAsS4", "space_group": "P1", "property": "Mössbauer parameters", "of": {"nucleus": "119Sn"}, "method": {"name": "r²SCAN", "program": "dft", "known_error": "In our tests its isomer shifts missed 27 measured ones by 0.12 mm/s on average, and its splittings were typically a quarter off, and too large for tin(II)."}, "notes": ["The parameters are for atoms at rest. Velocities are for the γ ray of 23.87 keV. The splitting has the sign of eQVzz, for the excited level's tabulated quadrupole moment Q of −132 mb (Stone, IAEA, INDC(NDS)-0833, 2021).", "The isomer shift is against CaSnO₃ or SnO₂, from the density at the nucleus by a straight line that is fitted to the measured shifts of 27 sites. How well it ranks similar crystals hasn't been tested.", "Spin–orbit coupling is left out, which can move the gradients at and beside Sn. In our tests it moved some heavy elements' by next to nothing, and Bi's in Bi₂Se₃ by over half."], "structure": {"cell": {"a": 4.034, "b": 6.531, "c": 6.734, "alpha": 82.49, "beta": 88.65, "gamma": 74.31}, "sites": [["Ag", "1a", 0, 0, 0], ["Ag", "1a", 0.2072, 0.5375, 0.7377], ["Sn", "1a", 0.6762, 0.5125, 0.2286], ["As", "1a", 0.5137, 0.0151, 0.5124], ["S", "1a", 0.2324, 0.3036, 0.0842], ["S", "1a", 0.6049, 0.8247, 0.8257], ["S", "1a", 0.7396, 0.286, 0.5791], ["S", "1a", 0.984, 0.7872, 0.3706]], "relaxed_in": "r²SCAN", "starting_structure": "a calculated one from the Alexandria database"}, "values": {"sites": {"Sn": {"isomer_shift_mm_per_s": 2.84, "quadrupole_splitting_mm_per_s": 0.68, "Vzz_1e21_V_per_m2": -7.94, "asymmetry": 0.48, "Vzz_axis": "at 26° to its shortest bond (to S)"}}}, "ground_state": {"method": "r²SCAN", "program": "dft", "energy_above_hull_meV_per_atom": 91, "magnetic_order": "none"}, "notes_on_the_results": {"notes": ["By Löwdin's projections, Sn's valence shell holds 1.64 s and 1.85 p electrons, of which the p orbital along the axis of Vzz holds 0.66 electrons, and the two across it 0.59 each on average. These counts move charge from anions to cations, so they compare only between sites with like neighbours, and to about 0.03 electron. In our tests an imbalance of under 0.2 electron followed the gradient poorly. In a few test crystals an s electron was worth about +3.6 mm/s of shift, and a p electron −0.4."]}, "run_times": {"this_property": ["r²SCAN single point with electric field gradients, 2 runs (8 atoms): 45 s (1,152 k-points) and 88 s (2,520 k-points) on 16 vCPUs (AMD EPYC).", "r²SCAN single point (8 atoms, 576 k-points): 34 s on 16 vCPUs (AMD EPYC).", "Together these used 45 vCPU-minutes."]}}